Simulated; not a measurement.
{"series": "Permittivity and gap: perovskite SrTiO₃ with 1 M for Ti in 4 formula units, as a (001) film clamped to the lattice of SrMoO₃", "what_changes": "M", "about": "These values are gathered from the members' own records, and the series may have further members that aren't given here. A pair of members is compared in the methods that have both. The methods disagree on it if two put it in opposite orders, each by more than any stated margin, and it's otherwise too close to tell if one is within that margin. Signs are counted likewise. A percentage is null where the mean size is within the margin. Agreement between methods doesn't show that they're right.", "quantities": [{"quantity": "1000 over the static permittivity normal to the film", "methods_and_checks": ["DFT in VASP at 0 K, in small ordered cells, from structures that the learned potential PET-MAD proposed. Each functional has its own relaxations. A ferroelectric cell's permittivity is that of one frozen domain. So a dopant or strain that makes it more polar can lower it here, and yet raise it at room temperature, by bringing the Curie point nearer. No such permittivity has a check against measurements. Of the checks against measurements that bear on such cells, r²SCAN+rVV10 passed 2 and missed 4, as the members' records say. It missed the check of changes with doping and alloying. A doped cell is one arrangement in one shape of cell, either of which can decide the sign of a change. Undoped SrTiO₃ is slightly ferroelectric here in r²SCAN+rVV10 and PBEsol, but not in the LDA, so a change that undoes this can raise its permittivity. The real crystal isn't polar even when cold, because of its ions' quantum motion, which is left out here."], "members": [{"member": "Hf", "note": "By formal charges, its ions' shifts give a polarisation in µC/cm² of 13.8 in r²SCAN+rVV10, 16 in PBEsol and 13.5 in the LDA. Its own record lists a doubt.", "r²SCAN+rVV10": 18.9, "PBEsol": 19.6, "LDA": 15.9}, {"member": "Zr", "note": "By formal charges, its ions' shifts give a polarisation in µC/cm² of 14.8 in r²SCAN+rVV10, 17 in PBEsol and 14.5 in the LDA. Its own record lists a doubt.", "r²SCAN+rVV10": 20.3, "PBEsol": 19.8, "LDA": 17.2}], "agreement": {"margin": 0.4, "all methods": {"on_each_member's_sign": {"agree": 2, "disagree": 0}, "on_each_pair's_order": {"agree": 0, "disagree": 0, "too_close_to_tell": 1}}, "PBEsol against r²SCAN+rVV10": {"on_each_member's_sign": {"agree": 2, "disagree": 0}, "on_each_pair's_order": {"agree": 0, "disagree": 0, "too_close_to_tell": 1}, "mean_difference": 0.1, "mean_absolute_difference_as_percent_of_the_mean_size": 3.1, "mean_absolute_difference_in_changes_between_members_as_percent_of_their_mean_size": 85.7}, "LDA against r²SCAN+rVV10": {"on_each_member's_sign": {"agree": 2, "disagree": 0}, "on_each_pair's_order": {"agree": 1, "disagree": 0}, "mean_difference": -3.05, "mean_absolute_difference_as_percent_of_the_mean_size": 15.6, "mean_absolute_difference_in_changes_between_members_as_percent_of_their_mean_size": 7.1}}}, {"quantity": "1000 over the mean static permittivity", "methods_and_checks": ["DFT in VASP at 0 K, in small ordered cells, from structures that the learned potential PET-MAD proposed. Each functional has its own relaxations. A ferroelectric cell's permittivity is that of one frozen domain. So a dopant or strain that makes it more polar can lower it here, and yet raise it at room temperature, by bringing the Curie point nearer. No such permittivity has a check against measurements. Of the checks against measurements that bear on such cells, r²SCAN+rVV10 passed 2 and missed 4, as the members' records say. It missed the check of changes with doping and alloying. A doped cell is one arrangement in one shape of cell, either of which can decide the sign of a change. Undoped SrTiO₃ is slightly ferroelectric here in r²SCAN+rVV10 and PBEsol, but not in the LDA, so a change that undoes this can raise its permittivity. The real crystal isn't polar even when cold, because of its ions' quantum motion, which is left out here."], "members": [{"member": "Hf", "note": "By formal charges, its ions' shifts give a polarisation in µC/cm² of 13.8 in r²SCAN+rVV10, 16 in PBEsol and 13.5 in the LDA. Its own record lists a doubt.", "r²SCAN+rVV10": 14.1, "PBEsol": 14.4, "LDA": 11.9}, {"member": "Zr", "note": "By formal charges, its ions' shifts give a polarisation in µC/cm² of 14.8 in r²SCAN+rVV10, 17 in PBEsol and 14.5 in the LDA. Its own record lists a doubt.", "r²SCAN+rVV10": 14.1, "PBEsol": 14.3, "LDA": 12.5}], "agreement": {"margin": 0.4, "all methods": {"on_each_member's_sign": {"agree": 2, "disagree": 0}, "on_each_pair's_order": {"agree": 0, "disagree": 0, "too_close_to_tell": 1}}, "PBEsol against r²SCAN+rVV10": {"on_each_member's_sign": {"agree": 2, "disagree": 0}, "on_each_pair's_order": {"agree": 0, "disagree": 0, "too_close_to_tell": 1}, "mean_difference": 0.25, "mean_absolute_difference_as_percent_of_the_mean_size": 1.8, "mean_absolute_difference_in_changes_between_members_as_percent_of_their_mean_size": null}, "LDA against r²SCAN+rVV10": {"on_each_member's_sign": {"agree": 2, "disagree": 0}, "on_each_pair's_order": {"agree": 0, "disagree": 0, "too_close_to_tell": 1}, "mean_difference": -1.9, "mean_absolute_difference_as_percent_of_the_mean_size": 13.5, "mean_absolute_difference_in_changes_between_members_as_percent_of_their_mean_size": null}}}, {"quantity": "the permittivity between fields of ±1 MV/cm normal to the film", "methods_and_checks": ["DFT in VASP at 0 K, in small ordered cells, from structures that the learned potential PET-MAD proposed. Each functional has its own relaxations. Of the checks against measurements that bear on such cells, r²SCAN+rVV10 passed none and missed 1, as the members' records say. A doped cell is one arrangement in one shape of cell, either of which can decide the sign of a change."], "members": [{"member": "Hf", "note": "The field switches it in r²SCAN+rVV10 and the LDA. Its own record lists a doubt.", "r²SCAN+rVV10": 185.0, "PBEsol": 53.8, "LDA": 189.0}, {"member": "Zr", "note": "The field switches it in the LDA. Its own record lists a doubt.", "r²SCAN+rVV10": 52.0, "PBEsol": 52.0, "LDA": 200.0}], "agreement": {"margin": 1.6, "all methods": {"on_each_member's_sign": {"agree": 2, "disagree": 0}, "on_each_pair's_order": {"agree": 0, "disagree": 1}}, "PBEsol against r²SCAN+rVV10": {"on_each_member's_sign": {"agree": 2, "disagree": 0}, "on_each_pair's_order": {"agree": 1, "disagree": 0}, "mean_difference": -65.6, "mean_absolute_difference_as_percent_of_the_mean_size": 55.4, "mean_absolute_difference_in_changes_between_members_as_percent_of_their_mean_size": 98.6}, "LDA against r²SCAN+rVV10": {"on_each_member's_sign": {"agree": 2, "disagree": 0}, "on_each_pair's_order": {"agree": 0, "disagree": 1}, "mean_difference": 76.0, "mean_absolute_difference_as_percent_of_the_mean_size": 64.1, "mean_absolute_difference_in_changes_between_members_as_percent_of_their_mean_size": 108.3}}}, {"quantity": "the gap, in eV", "methods_and_checks": ["DFT in VASP at 0 K, in small ordered cells, from structures that the learned potential PET-MAD proposed. Each functional has its own relaxations, but for the hybrids and any G₀W₀, which are on the r²SCAN+rVV10 structures. Of the checks against measurements that bear on such cells, HSE06 passed 1 and missed none, as the members' records say. A doped cell is one arrangement in one shape of cell, either of which can decide the sign of a change."], "members": [{"member": "Hf", "note": "Its own record lists a doubt.", "r²SCAN+rVV10": 2.76, "PBEsol": 2.41, "LDA": 2.3, "HSE06": 3.9, "dielectric-dependent hybrid": 4.02}, {"member": "Zr", "note": "Its own record lists a doubt.", "r²SCAN+rVV10": 2.76, "PBEsol": 2.42, "LDA": 2.31, "HSE06": 3.9, "dielectric-dependent hybrid": 4.02}], "agreement": {"margin": 0.02, "all methods": {"on_each_member's_sign": {"agree": 2, "disagree": 0}, "on_each_pair's_order": {"agree": 0, "disagree": 0, "too_close_to_tell": 1}}, "PBEsol against r²SCAN+rVV10": {"on_each_member's_sign": {"agree": 2, "disagree": 0}, "on_each_pair's_order": {"agree": 0, "disagree": 0, "too_close_to_tell": 1}, "mean_difference": -0.345, "mean_absolute_difference_as_percent_of_the_mean_size": 12.5, "mean_absolute_difference_in_changes_between_members_as_percent_of_their_mean_size": null}, "LDA against r²SCAN+rVV10": {"on_each_member's_sign": {"agree": 2, "disagree": 0}, "on_each_pair's_order": {"agree": 0, "disagree": 0, "too_close_to_tell": 1}, "mean_difference": -0.455, "mean_absolute_difference_as_percent_of_the_mean_size": 16.5, "mean_absolute_difference_in_changes_between_members_as_percent_of_their_mean_size": null}, "HSE06 against r²SCAN+rVV10": {"on_each_member's_sign": {"agree": 2, "disagree": 0}, "on_each_pair's_order": {"agree": 0, "disagree": 0, "too_close_to_tell": 1}, "mean_difference": 1.14, "mean_absolute_difference_as_percent_of_the_mean_size": 41.3, "mean_absolute_difference_in_changes_between_members_as_percent_of_their_mean_size": null}, "dielectric-dependent hybrid against r²SCAN+rVV10": {"on_each_member's_sign": {"agree": 2, "disagree": 0}, "on_each_pair's_order": {"agree": 0, "disagree": 0, "too_close_to_tell": 1}, "mean_difference": 1.26, "mean_absolute_difference_as_percent_of_the_mean_size": 45.7, "mean_absolute_difference_in_changes_between_members_as_percent_of_their_mean_size": null}}}]}